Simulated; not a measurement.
{"formula": "Sr2InNbO6", "space_group": "P2_1/c", "property": "the electronic and static permittivities, Born charges and optical vibrations at Γ", "method": {"name": "the dielectric response, starting from the crystal as relaxed in RPBE", "program": "our DFT code", "run_in": "RPBE", "as_run": ["Our DFT code calculated the response to a field and the vibrations at Γ by perturbation theory in RPBE, for the relaxed crystal. The k-mesh may be coarse for the vibrations. It wasn't refined further, since a small error in their forces would change the static permittivity by under 4%."], "by_quantity": ["birefringence: RPBE, of the electrons alone, at long wavelengths; in size", "refractive index: RPBE, of the electrons alone, at long wavelengths"], "in_general": "Perturbation theory gives the electronic permittivity and, except in most magnets, the Born charges. Where it can't take the ground state's functional, another stands in. Harmonic vibrations give the ions' part. Against measurements, r²SCAN's electronic permittivity was typically 5% off (HSE06's 2%), at worst 31% high or 66% low, and the top frequency 3%. Across 120 crystals, r²SCAN's static permittivity was typically 4% off below 20, and 21% above. Our DFT code gives the electrons' response and force constants. A repeat uses VASP. Our own scripts take slopes where runs give only forces or Berry phases, impose symmetry and sum rules, find the modes, and apply Gonze and Lee's formulas."}, "notes": ["Our DFT code calculated the response to a field and the vibrations at Γ by perturbation theory in RPBE, for the relaxed crystal. The k-mesh may be coarse for the vibrations. It wasn't refined further, since a small error in their forces would change the static permittivity by under 4%."], "structure": {"cell": {"a": 5.826, "b": 5.883, "c": 10.118, "beta": 125.26}, "sites": [["Sr", "4e", 0.2427, 0.0323, 0.7495], ["In", "2a", 0, 0, 0], ["Nb", "2d", 0.5, 0, 0.5], ["O", "4e", 0.1907, 0.2039, 0.4638], ["O", "4e", 0.2582, 0.7268, 0.4605], ["O", "4e", 0.3338, 0.0185, 0.262]], "relaxed_in": "RPBE", "starting_structure": "a measured one from the Crystallography Open Database"}, "values": {"electronic_permittivity": 4.74, "static_permittivity": 34.1, "refractive_index": 2.177, "birefringence": 0.009, "lowest_optical_vibration_at_Γ_in_cm⁻¹": 84, "highest_vibration_at_Γ_without_the_longitudinal_shift_in_cm⁻¹": 726, "highest_vibration_at_Γ_with_the_longitudinal_shift_in_cm⁻¹": 726}, "notes_on_the_results": {"notes": ["Electronic permittivity ε∞, with the ions held: 4.74 along b, and from 4.72 to 4.76 in the plane of a and c, with a mean of 4.74. Well below the gap and above the vibrations, the mean gives a refractive index of 2.177, and the birefringence is 0.009.", "Born charges in e, as means over directions: Sr +2.53, In +4.20, Nb +6.77, O1 −2.67 (principal values −4.34, −1.85 and −1.80), O2 −2.68 (principal values −4.41, −1.83 and −1.80), O3 −2.67 (principal values −4.37, −1.92 and −1.73).", "Static permittivity, with the ions free and the cell held: 35.3 along b, and from 30.6 to 36.4 in the plane of a and c, with a mean of 34.1. Of the 29.4 that the ions add to the mean, 4.07 comes from the vibration at 182 cm⁻¹ (kinetic energy 48% In and 48% O), 3.67 from that at 173 cm⁻¹ (48% O, 36% In and 12% Nb) and 3.45 from that at 179 cm⁻¹ (50% In and 42% O). The lowest vibration that adds 0.1 or more is at 86 cm⁻¹ (84% Sr), and adds 0.69. The polar vibrations' mean frequency, weighted by what each adds and taken over inverse squares, is 154 cm⁻¹.", "Optical vibrations at Γ, without the longitudinal shift, run from 84 to 726 cm⁻¹, and number 57. The lowest one's kinetic energy is 71% Sr and 10% O, and the highest one's 100% O. With the field that a long polar wave brings, the polar vibrations reach 667 cm⁻¹ at most, so the highest frequency is still the 726 of one that isn't polar."]}, "run_times": {"this_calculation": ["Our DFT code, RPBE DFPT Γ-point phonons, permittivity and Born charges with their ground state (20 atoms, 36 k-points, further k-points of its own for the field's response): 29 s on 16 vCPUs (AMD EPYC)."]}}